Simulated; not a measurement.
{"formula": "Y2ScInO", "space_group": "P4/mmm", "property": "relaxed structure and formation energy", "method": {"name": "r²SCAN", "program": "dft", "known_error": "On compounds other than oxides and halides in our tests, it missed measured formation enthalpies by 0.06 eV per atom and volumes by 1.6% on average. Its competing phases and elements may have used any of our builds. Put on one zero, their energies agreed within 0.13 meV per atom in nine of ten, but about one magnetic run in fifty ended in another state."}, "notes": ["A learned potential took the relaxation's first steps, and DFT finished it. No distortion of lower symmetry was looked for, except any that an order of spins or orbitals brings, so the crystal may be unstable against one.", "The hull is built from a list of measured and predicted phases of these elements, in the same method. Most of those were relaxed by a learned potential and then loosely by DFT, which in a few left the potential's cell as it was.", "In our tests the cohesive energies of 22 transition metals missed by 0.4 eV per atom on average, and a compound carries its elements' errors in proportion.", "The states at the Fermi level are averaged over about 0.1 eV.", "Our list of phases has no other structure of this formula, so none was compared."], "values": {"formation_energy_eV_per_atom": -1.575, "energy_above_hull_meV_per_atom": 30, "cohesive_energy_eV_per_atom": 5.08, "band_gap_eV": 0.0, "states_at_fermi_level_per_eV_per_atom": 0.74, "unenhanced_sommerfeld_coefficient_mJ_per_K2_per_mol_of_atoms": 1.75, "density_g_per_cm3": 5.75, "volume_Å3_per_atom": 20.41, "magnetic_order": "none", "dimensions_of_bonding": 3, "is_polar": false, "nearest_neighbours_Å": {"Sc–O": 2.21, "Y–O": 2.4, "Y–In": 3.26}, "neighbours": {"Y": "2 O at 2.40 Å (180° apart), 4 Sc at 3.26 Å, 4 In at 3.26 Å and 4 Y at 3.40 Å", "Sc": "2 O at 2.21 Å (180° apart), 8 Y at 3.26 Å and 4 In at 3.40 Å", "In": "8 Y at 3.26 Å and 4 Sc at 3.40 Å [cuboctahedron]", "O": "2 Sc at 2.21 Å and 4 Y at 2.40 Å [OSc₂Y₄ octahedron]"}, "lowest_mixture_of_other_formulas": [{"formula": "Y2Sc2In2O", "space_group": "I4/mmm", "share_of_atoms": 0.7, "formation_energy_eV_per_atom": -1.371, "structure_is_by_analogy": true}, {"formula": "Y2O3", "space_group": "Ia-3", "share_of_atoms": 0.167, "formation_energy_eV_per_atom": -3.871, "structure_is_from": "the Materials Project"}, {"formula": "Y", "share_of_atoms": 0.133}], "energy_above_that_mixture_meV_per_atom": 30}, "structure": {"cell": {"a": 4.804, "c": 4.422}, "sites": [["Y", "2e", 0, 0.5, 0.5], ["Sc", "1a", 0, 0, 0], ["In", "1c", 0.5, 0.5, 0], ["O", "1b", 0, 0, 0.5]], "relaxed_in": "r²SCAN", "before_relaxation": {"source": "a calculated one from the Alexandria database", "space_group": "P4/mmm", "cell": {"a": 4.823, "c": 4.455}, "sites": [["Y", "2e", 0, 0.5, 0.5], ["Sc", "1a", 0, 0, 0], ["In", "1c", 0.5, 0.5, 0], ["O", "1b", 0, 0, 0.5]]}}, "notes_on_the_results": {"notes": ["The formation energy is relative to hcp Y (ferromagnetic in r²SCAN, unlike the real metal; the moments lower that metal by about 40 meV per Y atom), hcp Sc (ferromagnetic in r²SCAN, unlike the real metal; the moments lower that metal by about 40 meV per Sc atom), tetragonal In and O₂ molecules.", "No lower state came from starting with parallel or opposed spins. The first, coarse run had moments, which died in the relaxation."]}, "run_times": {"relaxation_and_ground_state": ["The learned potential PET-MAD, first guess at the structure, which DFT may not use (5 atoms): 10 s on 4 vCPUs (AMD EPYC).", "r²SCAN single point, 12 runs: from 6 s (5 atoms, 320 k-points, light settings) to 57 s (10 atoms, 160 k-points, spin-polarised, light settings) on 4 vCPUs (AMD EPYC), summing to 3.3 min.", "r²SCAN relaxation, 3 runs (5 atoms): from 15 s (864 k-points, 4 steps) to 46 s (360 k-points, spin-polarised, 6 steps) on 4 vCPUs, summing to 89 s.", "r²SCAN single point with band energies (5 atoms, 432 k-points, bands at 210 k-points): 12 s on 4 vCPUs (Intel Xeon).", "Together these used 21 vCPU-minutes."]}}